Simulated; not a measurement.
{"film": "amorphous GeSe", "guest": "Na", "charge": "+1", "method": "Plane-wave PAW DFT in our DFT code, at Γ, in fixed periodic cells with one added atom of the guest. Many starts were proposed by a learned potential, and r²SCAN found every structure here, with a cutoff of 330 eV, coarse grids and a held total spin. Energies are single points at those structures, with a free spin and the program's search for lower electronic states, in r²SCAN, r²SCAN+rVV10 and PBEsol at 570 eV, and in HSE06 and DD-PBE0 at 510 eV. (The cutoffs are smooth, and the program's warnings quote their upper ends, 10% higher.) Another method may prefer another site, spin or path than r²SCAN's. DD-PBE0 is PBE0 with 1/ε∞ of exact exchange, here 0.11. A full shell with a wide gap was tested for a magnetic state only in r²SCAN. There is no spin–orbit coupling, and no thermal or zero-point term. A cell's highest filled and lowest empty Kohn–Sham levels are given where they lie at the guest, shifted for its images, which can put them outside the gap.", "cells": "The film is modelled by 6 periodic cells, with no surface, which were chosen from 10 for a low energy and a wide gap. First a learned NEP potential quenched them from the melt at a median rate of about 0.5 K/ps under 0.3 GPa, and the learned PET-MAD-S 1.6 annealed those. r²SCAN, in an earlier build of our DFT code, then aged each by keeping whichever of over 100 local disturbances lowered it, and r²SCAN+rVV10 relaxed it to zero stress. This record uses 2 of them.", "check_against_measurements": "This film and charge haven't been checked. In the method's main check, which it missed, singly charged ions' barriers in SiO₂ and As₂Se₃ were about a quarter too low. Six looser comparisons were from 56% too low to 31% too high, and four disputed or doubtful measurements were missed by factors of 2 to 9.", "known_errors": "Cells' barriers scatter by a median 21% of their mean. A missed chain leaves a barrier too high, and a missed site too low. Searched twice as hard from another seed, 11 barriers under 2.8 eV moved by a mean of 7% (37% at worst). Higher ones are usually too high: 11 moved by a mean of 12% (39% at worst), mostly downwards. The RPA, at r²SCAN's structures, differed from 113 full shells' barriers by a mean of 4%, and VASP's r²SCAN from 14 barriers by 1%. In cells four times as large, 9 barriers at charge +1 moved by a mean of 1.4%, and 3 other saddles weren't found again. Real films have rarer and deeper traps, and other defects, than a few small cells do.", "film_alone": {"atoms_in_a_cell": {"Ge": 52, "Se": 52}, "density_g_per_cm3": 4.72, "r²SCAN_permittivity_at_Γ_as_a_median_of_three_cells": {"static": 15.19, "optical": 8.98}, "gap_at_Γ_eV": {"r²SCAN": 0.98, "r²SCAN+rVV10": 0.97, "PBEsol": 0.78, "HSE06": 1.33, "DD-PBE0": 1.3}}, "definitions": "A cell's barrier is the highest top on the lowest chain of hops found that takes the guest from its lowest site to a site at least 10 Å away, and counts from the lowest site. The search, in r²SCAN, pulled the guest from the low sites in many directions, ran elastic bands between some of them, converged the saddles that mattered, and relaxed to both sides of each. The other methods were run only at the first site and r²SCAN's one or two highest tops, so they can miss their own highest. It's that atom's own barrier, with no field and no other defect. The charge is the whole cell's, and the barrier has no correction for its images. The film's strain energy is that of its atoms as they stand, with the guest taken away, over the untouched film. Its lasting change compares the last site with the first, each emptied and relaxed. Two of the film's atoms count as bonded up to 0.33 Å over their covalent radii's sum, unless both are Si, Ge, B or P and they share two or more N, O or C neighbours. A bond is listed as broken or made only if their distance also changes by over 0.5 Å, and a metal's contacts with metals, Si or Ge aren't listed.", "this_charge's_mean_energy_over_the_stablest_at_mid-gap_eV": {"r²SCAN": 0.0, "HSE06": 0.0}, "mean_barrier_eV": {"r²SCAN": 0.74, "r²SCAN+rVV10": 0.74, "PBEsol": 0.66, "HSE06": 0.73, "DD-PBE0": 0.74}, "methods_spread_percent_of_r²SCAN's": 11, "methods_agree_on_the_cells'_order": true, "rates": {"about": "log₁₀ of the rate a second of such a move, from each method's mean barrier, with an assumed prefactor of 10¹³ a second, no field, and the film and the charge unchanged. An error of 0.2 eV is 1.5 powers of ten at 400 °C.", "100 °C": {"r²SCAN": 3.0, "r²SCAN+rVV10": 3.0, "PBEsol": 4.1, "HSE06": 3.1, "DD-PBE0": 3.0, "r²SCAN's_slowest_and_fastest_cells": [0.9, 5.0]}, "400 °C": {"r²SCAN": 7.5, "r²SCAN+rVV10": 7.5, "PBEsol": 8.1, "HSE06": 7.5, "DD-PBE0": 7.5, "r²SCAN's_slowest_and_fastest_cells": [6.3, 8.6]}}, "by_cell": {"cell 1": {"search": "141 pulls and 5 bands met 20 sites and 8 converged saddles, in 4,109 force calls, until nothing was left to try.", "barrier_eV": {"r²SCAN": 0.59, "r²SCAN+rVV10": 0.59, "PBEsol": 0.49, "HSE06": 0.57, "DD-PBE0": 0.57}, "r²SCAN": {"lowest_site": {"film's_bonds_changed": "none", "neighbours_Å": "Se 2.88, Se 3.02, Se 3.03, Se 3.04, Se 3.06, Se 3.23", "guest's_Bader_charge_e": 0.86, "cell's_moment_μB": 0, "film's_strain_energy_eV": 0.18, "atoms_within_3.6_Å_of_the_guest_xyz": "Se -1.28 0.78 2.47; Se -1.04 2.13 -1.87; Se 1.13 -2.30 1.61; Se 1.11 -0.52 -2.78; Se -2.48 -1.23 -1.31; Se 2.25 2.31 -0.14; Ge 3.18 -0.78 1.45"}, "highest_top": {"distance_from_the_lowest_site_Å": 5.1, "film's_bonds_changed_since_then": "none", "neighbours_Å": "Se 2.73, Ge 2.80, Se 2.81, Se 2.98, Ge 3.01", "guest's_Bader_charge_e": 0.84, "cell's_moment_μB": 0, "film's_strain_energy_eV": 0.48, "atoms_within_3.6_Å_of_the_guest_xyz": "Se -2.36 0.89 1.05; Ge 1.54 -1.97 1.26; Se 2.20 1.30 -1.19; Se -0.36 -2.89 -0.64; Ge -1.79 2.25 -0.88; Se 1.52 0.24 3.24"}, "hops": [{"top_eV": 0.19, "neighbours_at_the_top_Å": "Se 2.78, Se 2.80, Se 2.84", "next_site_eV": 0.1, "neighbours_there_Å": "Se 2.84, Se 2.85, Se 2.89, Se 2.94, Se 3.21, Ge 3.30", "guest_moves_Å": 2.4, "film's_largest_move_Å": 0.5}, {"top_eV": 0.59, "neighbours_at_the_top_Å": "Se 2.73, Ge 2.80, Se 2.81, Se 2.98, Ge 3.01", "next_site_eV": 0.08, "neighbours_there_Å": "Se 2.89, Se 2.99, Se 3.02, Se 3.04", "guest_moves_Å": 6.4, "film's_largest_move_Å": 0.5, "lesser_sites_passed": 3}, {"top_eV": 0.37, "neighbours_at_the_top_Å": "Se 2.80, Se 2.94, Se 3.03, Ge 3.04", "next_site_eV": 0.08, "neighbours_there_Å": "Se 2.94, Se 3.03, Se 3.08, Se 3.08, Se 3.42", "guest_moves_Å": 4.4, "film's_largest_move_Å": 0.4}], "film's_bonds_changed_at_the_end": "none", "lasting_change_in_the_film_eV": 0.0}}, "cell 2": {"search": "133 pulls and 5 bands met 36 sites and 13 converged saddles, in 4,571 force calls, of which the last 3,765 gained little or nothing.", "barrier_eV": {"r²SCAN": 0.89, "r²SCAN+rVV10": 0.89, "PBEsol": 0.83, "HSE06": 0.89, "DD-PBE0": 0.92}, "r²SCAN": {"lowest_site": {"film's_bonds_changed": "none", "neighbours_Å": "Se 2.84, Se 2.86, Se 2.95, Se 3.01, Se 3.05", "guest's_Bader_charge_e": 0.85, "cell's_moment_μB": 0, "film's_strain_energy_eV": 0.14, "atoms_within_3.6_Å_of_the_guest_xyz": "Se 2.65 0.62 -0.80; Se -2.74 0.18 0.81; Se -1.41 0.29 -2.57; Se -0.52 -2.91 -0.58; Se -0.05 -1.16 2.81; Ge -0.84 3.47 -0.07"}, "highest_top": {"distance_from_the_lowest_site_Å": 8.3, "film's_bonds_changed_since_then": "none", "neighbours_Å": "Se 2.65, Se 2.73, Ge 2.84, Se 3.01, Ge 3.08, Ge 3.32", "guest's_Bader_charge_e": 0.84, "cell's_moment_μB": 0, "film's_strain_energy_eV": 0.57, "atoms_within_3.6_Å_of_the_guest_xyz": "Se -2.51 -0.28 0.82; Se 1.42 1.09 -2.05; Ge 2.36 0.25 1.55; Se 1.67 -2.17 1.25; Ge -0.31 -0.44 -3.03; Ge -1.59 2.75 -0.97; Se -0.96 2.21 2.58"}, "hops": [{"top_eV": 0.77, "neighbours_at_the_top_Å": "Se 2.66, Se 2.76, Ge 2.95, Se 2.96, Se 3.13, Ge 3.30, Se 3.30, Ge 3.40", "next_site_eV": 0.24, "neighbours_there_Å": "Se 2.80, Se 2.82, Se 2.84, Se 2.91, Se 2.95", "guest_moves_Å": 4.7, "film's_largest_move_Å": 0.4}, {"top_eV": 0.47, "neighbours_at_the_top_Å": "Se 2.66, Se 2.74, Se 2.81, Se 3.27, Se 3.35, Se 3.37", "next_site_eV": 0.35, "neighbours_there_Å": "Se 2.73, Se 2.84, Se 2.89, Se 3.00, Se 3.18, Ge 3.23, Ge 3.26", "guest_moves_Å": 2.7, "film's_largest_move_Å": 0.3}, {"top_eV": 0.89, "neighbours_at_the_top_Å": "Se 2.65, Se 2.73, Ge 2.84, Se 3.01, Ge 3.08, Ge 3.32", "next_site_eV": 0.63, "neighbours_there_Å": "Se 2.79, Se 2.87, Ge 2.88, Se 2.94, Ge 2.99, Se 3.12", "guest_moves_Å": 4.1, "film's_largest_move_Å": 1.0}, {"top_eV": 0.79, "neighbours_at_the_top_Å": "Se 2.89, Ge 2.89, Se 2.90, Ge 3.21, Se 3.23, Se 3.42", "next_site_eV": 0.24, "neighbours_there_Å": "Se 2.87, Se 2.94, Se 2.99, Se 3.02, Se 3.02, Ge 3.25, Ge 3.27", "guest_moves_Å": 3.8, "film's_largest_move_Å": 0.9}], "film's_bonds_changed_at_the_end": "none", "lasting_change_in_the_film_eV": 0.0}}}, "run_times": ["further relaxations at one charge, in r²SCAN at the searches' cutoff, in our DFT code, 2 runs (105 atoms): 59 to 87 s each on one H100.", "a stretch of the search for hops, in r²SCAN at the searches' cutoff, in our DFT code, 2 runs (105 atoms): 548 to 563 s each on one H100.", "single points in r²SCAN, with the search for lower states, in our DFT code, 5 runs (104 to 105 atoms): 324 to 1,320 s each on 8 vCPUs (AMD EPYC 9755).", "single points in r²SCAN, then r²SCAN+rVV10, then PBEsol, with the search for lower states, in our DFT code, 5 runs (105 atoms): 383 to 525 s each on 8 vCPUs (AMD EPYC 9755).", "single points in HSE06, then DD-PBE0, with the search for lower states, in our DFT code, 5 runs (105 atoms): 46 to 54 s each on one H100.", "relaxations of the film with the guest taken out, in r²SCAN at the searches' cutoff, in our DFT code, 2 runs (104 atoms): 391 to 408 s each on 4 vCPUs (AMD EPYC 9755)."]}